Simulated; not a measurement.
{"formula": "Bi2Ir2O7", "space_group": "Fd-3m", "property": "Bader charges", "method": {"name": "r²SCAN, with Bader's analysis of the density", "program": "our DFT code", "known_error": "In our tests on over 100 crystals, our DFT code's and VASP's mean charges of an element differed by 0.01 e in the median, and by about 0.3 e at most, in perchlorates, where our DFT code's match a calculation with all the electrons."}, "notes": ["Sites are numbered by element in the order of the structure's list, and are given only where an element's atoms differ by 0.05 e or more.", "A Bader charge is not an oxidation state: in a salt it's usually smaller, and in an alloy it also counts how the atoms share the space.", "Our own script averages the atoms' charges, and gives any maximum of the density on a bond between two like atoms of a non-metal or metalloid to those atoms.", "Electrons between the atoms, as in an electride, count as an atom's unless the density has a maximum there.", "The values leave out spin–orbit coupling."], "structure": {"origin_choice": 2, "cell": {"a": 10.334}, "sites": [["Bi", "16c", 0, 0, 0], ["Ir", "16d", 0.5, 0.5, 0.5], ["O", "8a", 0.125, 0.125, 0.125], ["O", "48f", 0.4191, 0.125, 0.125]], "relaxed_in": "r²SCAN", "starting_structure": "a calculated one from the Materials Project"}, "values": {"mean_charges_e": {"Bi": 2.0, "Ir": 1.77, "O": -1.07}, "charges_of_unlike_sites_e": {"O1": -1.28, "O2": -1.04}, "mean_basin_volumes_Å3": {"Bi": 16.4, "Ir": 12.8, "O": 11.4}}, "ground_state": {"method": "r²SCAN", "program": "our DFT code", "energy_above_hull_meV_per_atom": 0, "magnetic_order": "none"}, "run_times": {"this_property": ["Our DFT code, r²SCAN single point with Bader charges (22 atoms, 7×7×7 k-mesh): 21 s on 4 vCPUs (AMD EPYC)."]}}